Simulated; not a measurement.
{"material": "PdGa with In on 5 of 12 Ga sites", "family": "alloyed compounds of solder joints and wire bonds", "design": {"compound": "PdGa", "pad_additive": "none", "pad_percent": 40, "solder_additive": "In", "solder_percent": 40}, "formula": "Pd12Ga7In5", "started_from": "a measured structure of the plain compound (Armbrüster et al., Zeitschrift für Kristallographie - New Crystal Structures 225, 617, 2010; Crystallography Open Database 8103055)", "space_group_of_that_start": "P2_13", "method": "r²SCAN, at 0 K, with the cell and atoms relaxed and without spin–orbit coupling", "check_against_measurements": {"summary": "For plain compounds the change of volume passed its check against diffraction, where differences between two missed by 1.6 percentage points (root mean square, 106 crystals), or 2.1 for those of Fe and Co (19). So did an additive's effect on it in alloys without Fe or Co, missing by 0.8 in 10 series. The heat was compared with calorimetry on 52 crystals, and on 11 additions, whose effects it missed by 3.7 kJ for each mole of atoms, against a bar of 2.5, and the energy above rivals is unchecked.", "properties": {"change of volume": {"bar": "missed, with an error in an additive's effect of 1.01 percentage points in alloys with Fe or Co, the only ones that missed, against a bar of 1 and 1.7 for predicting no change", "least_change_taken_as_resolved": "2.2 percentage points"}, "heat of reaction": {"bar": "missed, with an error in a change of 11 kJ for each mole of atoms, against a bar of 8 and 27 for predicting no change", "least_change_taken_as_resolved": "11.1 kJ/mol of atoms"}}}, "warnings": "The compound is in the lowest of the ordered structures that were tried, which isn't always the one that is known, and it may form only when hot or under pressure. Most measured compounds of Cu, Ni, Fe and Co give out more heat than is calculated, so a positive heat needn't mean that one doesn't form. The rivals are the elements and a list of binary compounds, calculated in the same way, with no solid solutions or ternary compounds. Phonons aren't tested.", "volume_change_on_forming_from_the_solid_elements_percent": -13.24, "heat_of_formation_kJ_per_mole_of_atoms": -58.98, "energy_above_its_rivals_kJ_per_mole_of_atoms": 1.43, "rivals_lowest_mixture_by_shares_of_the_atoms": {"Pd2Ga": 0.208, "Pd2In3": 0.347, "PdGa": 0.444}, "largest_move_of_an_atom_on_relaxing_angstrom": 0.24, "largest_strain_of_the_cells_shape_percent": 1.5, "passes_the_test_of_stability": true, "test_of_stability": "On relaxing, no atom moves by over 0.6 Å and the cell's shape strains by at most 12%. The crystal also lies at most 5 kJ for each mole of atoms above its rivals, or, if the compound without additives already lies above its own rivals, at most 5 kJ more than that.", "volume_cubic_angstrom_per_atom": 16.078, "density_g_per_cm3": 10.066, "structure_before_relaxing": {"cell_angstrom": [[7.1309, 0.0, 0.0], [-3.5655, 6.1756, 0.0], [0.0, 0.0, 8.7336]], "symbols": ["Pd", "Pd", "Pd", "Pd", "Ga", "Ga", "In", "Ga", "Pd", "Pd", "Pd", "Pd", "Ga", "In", "Ga", "Ga", "Pd", "Pd", "Pd", "Pd", "In", "Ga", "In", "In"], "fractional_positions": [[0.31013, 0.90507, 0.8808], [0.42827, 0.07173, 0.54747], [0.66667, 0.33333, 0.02427], [0.59493, 0.68987, 0.8808], [0.70933, 0.10467, 0.781], [0.562, 0.938, 0.11433], [0.33333, 0.66667, 0.657], [0.39533, 0.29067, 0.781], [0.9768, 0.2384, 0.21413], [0.09493, 0.40507, 0.8808], [0.33333, 0.66667, 0.3576], [0.2616, 0.0232, 0.21413], [0.376, 0.438, 0.11433], [0.22867, 0.27133, 0.44767], [0.0, 0.0, 0.99033], [0.062, 0.624, 0.11433], [0.64347, 0.57173, 0.54747], [0.7616, 0.7384, 0.21413], [0.0, 0.0, 0.69093], [0.92827, 0.35653, 0.54747], [0.04267, 0.77133, 0.44767], [0.89533, 0.60467, 0.781], [0.66667, 0.33333, 0.32367], [0.72867, 0.95733, 0.44767]]}, "structure_after_relaxing": {"cell_angstrom": [[7.087, -0.0, 0.0], [-3.5435, 6.1375, 0.0], [0.0, 0.0, 8.8713]], "symbols": ["Pd", "Pd", "Pd", "Pd", "Ga", "Ga", "In", "Ga", "Pd", "Pd", "Pd", "Pd", "Ga", "In", "Ga", "Ga", "Pd", "Pd", "Pd", "Pd", "In", "Ga", "In", "In"], "fractional_positions": [[0.31206, 0.91134, 0.88628], [0.43684, 0.08197, 0.56974], [0.66667, 0.33333, 0.01792], [0.59928, 0.68794, 0.88628], [0.70989, 0.10173, 0.79168], [0.56247, 0.93954, 0.10545], [0.33333, 0.66667, 0.65579], [0.39184, 0.29011, 0.79168], [0.97896, 0.2382, 0.19583], [0.08866, 0.40072, 0.88628], [0.33333, 0.66667, 0.32999], [0.25924, 0.02104, 0.19583], [0.37707, 0.43753, 0.10545], [0.22563, 0.27262, 0.44446], [0.0, 0.0, 0.98679], [0.06046, 0.62293, 0.10545], [0.64514, 0.56316, 0.56974], [0.7618, 0.74076, 0.19583], [0.0, 0.0, 0.70488], [0.91803, 0.35486, 0.56974], [0.04699, 0.77437, 0.44446], [0.89827, 0.60816, 0.79168], [0.66667, 0.33333, 0.32428], [0.72738, 0.95301, 0.44446]]}, "additives_sites": "One ordered arrangement, the lowest that the learned potential PET-MAD found on relaxing candidates. It also gave the starting volume.", "unused_percentage": "Where the design's additive is \"none\", nothing is added, and the percentage beside it has no effect.", "run_times": ["search of arrangements with the learned potential PET-MAD (24 atoms): 107 s on 16 vCPUs (AMD EPYC).", "r²SCAN relaxation of the cell, 2 runs (24 atoms): 204 to 322 s each on 16 vCPUs (AMD EPYC, Intel Xeon).", "r²SCAN bands in the DFT code (24 atoms): 116 s on 16 vCPUs (Intel Xeon)."]}